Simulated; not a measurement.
{"formula": "Hf2IrPt", "space_group": "Cmcm", "property": "relaxed structure and formation energy", "method": {"name": "r²SCAN", "program": "dft", "known_error": "On alloys and other crystals with few anions or none in our tests, it missed measured formation enthalpies by 0.05 eV per atom and volumes by 1.5% on average. Its competing phases and elements may have used any of our builds. Put on one zero, their energies agreed within 0.13 meV per atom in nine of ten, but about one magnetic run in fifty ended in another state."}, "notes": ["A learned potential took the relaxation's first steps, and DFT finished it. No distortion of lower symmetry was looked for, except any that an order of spins or orbitals brings, so the crystal may be unstable against one.", "The values with spin–orbit coupling rest on a further run, with no atom moved. All the others leave it out.", "The hull is built from a list of measured and predicted phases of these elements, in the same method. Most of those were relaxed by a learned potential and then loosely by DFT, which in a few left the potential's cell as it was.", "In our tests the cohesive energies of 22 transition metals missed by 0.4 eV per atom on average, and a compound carries its elements' errors in proportion.", "The states at the Fermi level are averaged over about 0.1 eV.", "A label such as Hf1 counts that element's sites, in the structure's order.", "The formation energy is relative to hcp Hf, fcc Ir and fcc Pt."], "structure": {"cell": {"a": 3.527, "b": 19.392, "c": 4.284}, "sites": [["Hf", "4c", 0, 0.0634, 0.25], ["Hf", "4c", 0, 0.8035, 0.25], ["Ir", "4c", 0, 0.6668, 0.25], ["Pt", "4c", 0, 0.4451, 0.25]], "relaxed_in": "r²SCAN", "before_relaxation": {"source": "a calculated one from the Open Quantum Materials Database", "space_group": "Cmcm", "cell": {"a": 3.47, "b": 19.476, "c": 4.351}, "sites": [["Hf", "4c", 0, 0.0628, 0.25], ["Hf", "4c", 0, 0.804, 0.25], ["Ir", "4c", 0, 0.6677, 0.25], ["Pt", "4c", 0, 0.4423, 0.25]]}}, "values": {"formation_energy_eV_per_atom": -1.071, "energy_above_hull_meV_per_atom": 66, "cohesive_energy_eV_per_atom": 7.45, "band_gap_eV": 0.0, "states_at_fermi_level_per_eV_per_atom": 0.49, "unenhanced_sommerfeld_coefficient_mJ_per_K2_per_mol_of_atoms": 1.15, "density_g_per_cm3": 16.87, "volume_Å3_per_atom": 18.31, "magnetic_order": "none", "formation_energy_with_spin_orbit_eV_per_atom": -1.065, "band_gap_with_spin_orbit_eV": 0.0, "states_at_fermi_level_with_spin_orbit_per_eV_per_atom": 0.47, "dimensions_of_bonding": 3, "is_polar": false, "nearest_neighbours_Å": {"Hf–Ir": 2.65, "Hf–Pt": 2.78}, "neighbours": {"Hf1": "2 Ir at 2.67 Å, 6 Pt (4 at 2.78 and 2 at 2.89 Å) and 6 Hf (2 at 3.26, 2 at 3.35 and 2 at 3.53 Å)", "Hf2": "5 Ir (1 at 2.65 and 4 at 2.83 Å), 2 Pt at 3.26 Å and 8 Hf (2 at 3.35, 4 at 3.46 and 2 at 3.53 Å)", "Ir": "7 Hf (1 at 2.65, 2 at 2.67 and 4 at 2.83 Å) and 2 Pt at 3.05 Å", "Pt": "8 Hf (4 at 2.78, 2 at 2.89 and 2 at 3.26 Å), 2 Pt at 3.02 Å and 2 Ir at 3.05 Å"}, "shortest_distances_of_other_pairs_Å": {"Ir–Ir": 3.53}, "lowest_mixture_of_other_formulas": [{"formula": "HfIr", "space_group": "Cmcm", "share_of_atoms": 0.5, "formation_energy_eV_per_atom": -1.053, "structure_is_by_analogy": true}, {"formula": "HfPt", "space_group": "Cmcm", "share_of_atoms": 0.5, "formation_energy_eV_per_atom": -1.221, "structure_is_from": "the Materials Project"}], "energy_above_that_mixture_meV_per_atom": 66}, "notes_on_the_results": {"notes": ["Another structure of this formula, one built by analogy in space group Fm-3m, lies 111 meV per atom above the crystal.", "No lower state came from starting with parallel or opposed spins."]}, "run_times": {"relaxation_and_ground_state": ["The learned potential PET-MAD, first guess at the structure, which DFT may not use (8 atoms): 13 s on 4 vCPUs (Intel Xeon).", "r²SCAN single point, 8 runs (8 atoms): from 12 s to 35 s (both of those: 280 k-points, spin-polarised, light settings) on 4 vCPUs, summing to 2.8 min.", "r²SCAN single point, 4 runs (16 atoms, spin-polarised, light settings): from 9 s to 15 s (both of those: 120 k-points) on 16 vCPUs (AMD EPYC), summing to 45 s.", "r²SCAN relaxation, 2 runs (8 atoms): 10 s (336 k-points, 7 steps) and 10 s (640 k-points, 4 steps) on 16 vCPUs (AMD EPYC).", "r²SCAN single point with band energies (8 atoms, 384 k-points, bands at 280 k-points): 9 s on 16 vCPUs (AMD EPYC).", "r²SCAN single point with density of states (8 atoms, 189 k-points, 1,512-point k-mesh for the density of states): 9 s on 16 vCPUs (AMD EPYC).", "r²SCAN+SOC single point with density of states (8 atoms, 189 k-points, 1,512-point k-mesh for the density of states): 26 s on 16 vCPUs (AMD EPYC).", "Together these used 41 vCPU-minutes."]}}